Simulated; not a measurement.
{"material": "amorphous In₆₆Ga₂₃Sn₁₁ oxide", "family": "amorphous oxide semiconductors", "design": {"base": "In", "second": "Sn", "second_percent": 11, "third": "Ga", "third_percent": 23, "fourth": null, "fourth_percent": 0}, "nominal_atomic_percent": {"Ga": 9.0, "In": 25.83, "O": 60.86, "Sn": 4.31}, "method": "One cell of this glass, which learned potentials quenched from the melt and DFT then relaxed. One cell's values scatter about the glass's. Springs kept the hot anions from pairing. So fast a quench leaves more disorder than a real glass has, and the composition may really crystallise or unmix. VASP then calculated the cells in r²SCAN+rVV10 at one k-point, without spin. A cell counts as relaxed if no force is over 0.15 eV/Å. A learned potential proposes how the ions follow a strain or a field, and directions in which it slides are pinned. That can leave one cell's modulus a fifth too high. The moduli are Voigt's averages, an upper bound. Neighbours are counted within 1.32 times the cation's usual distance to its three nearest anions, and their means are over the cations. The mean bond length averages each kind of bond's median. The formation energy is from the elements' crystals and molecules, whose runs had their own cutoff and k-meshes, with no correction. The electrons' responses are plain r²SCAN's. ε∞ is from our DFT code, by perturbation theory on a 3×3×3 mesh, with the cells as VASP had relaxed them. The ions' part of κ is VASP's, with Born charges from a finite field at one k-point. The spectrum is VASP's, of independent electrons on a 3×3×3 mesh, with the empty bands raised by HSE06's shift. Tauc's line is fitted where α is 30,000 to 200,000 per cm, and no gap is given where it ends well below the cells' lowest transitions. The index is at 633 nm, from our DFT code's ε∞, with that spectrum's dispersion.", "check_against_measurements": {"summary": "Against measurements on dense films and bulk glasses of oxides and oxynitrides, this method's mean error, and its root-mean-square error in a change, were: density 1% low and 5% (45 cases); Young's modulus 18% low and 21% (29 cases); index 1% high and 3% (34 cases); dielectric constant κ 3% low and 37% (76 cases); Tauc gap 13% low and 23% (31 cases, and 1 with no value). Over amorphous materials of all sorts, they were 1% high and 2% for 50 bond lengths, and 1% high and 13% for 53 coordination numbers. No formation energy or thermal conductivity was compared. Those cases had ε∞ from VASP's finite field at one k-point, so the index and κ with our DFT code's ε∞ haven't been compared with measurements.", "properties": {"density": {"bar": "met", "least_change_taken_as_resolved": "12%"}, "Young's modulus": {"bar": "missed, with an error in a change of 21% (23% among films), against a bar of 11% and 64% for predicting no change", "least_change_taken_as_resolved": "26%"}, "refractive index": {"bar": "missed, with an error in a change of 4.1% among films, against a bar of 3.5% and 19% for predicting no change", "least_change_taken_as_resolved": "7%"}, "dielectric constant κ": {"bar": "missed, with an error in a change of 37% (45% among films), against a bar of 15% and 90% for predicting no change", "least_change_taken_as_resolved": "57%"}, "mean bond length": {"bar": "missed, with an error in a change of 2.7% among films, against a bar of 2% and 22% for predicting no change", "least_change_taken_as_resolved": "4%"}, "mean coordination number": {"bar": "missed, with an error in a change of 13% (15% among films), against a bar of 10% and 69% for predicting no change", "least_change_taken_as_resolved": "17%"}}}, "atoms_in_the_cell": {"Ga": 8, "In": 26, "O": 61, "Sn": 5}, "density_g_per_cm3": 6.571, "youngs_modulus_gpa": 110.036, "mean_coordination": 5.513, "mean_bond_length_angstrom": 2.106, "formation_energy_ev_per_atom": -1.81, "static_dielectric_constant": 15.999, "refractive_index": 2.168, "bulk_modulus_gpa": 110.343, "shear_modulus_gpa": 41.249, "electronic_dielectric_constant": 4.387, "hse06_gap_between_levels_at_gamma_ev": 2.054, "failures": [], "structure_from_the_learned_potential": {"cubic_cell_side_angstrom": 10.921, "positions_angstrom": {"Ga": [[5.104, 2.421, 2.414], [8.207, 5.399, 5.49], [3.742, 3.286, 10.697], [8.923, 10.617, 5.696], [0.975, 4.175, 5.701], [4.323, 8.316, 7.856], [5.409, 4.977, 4.68], [4.762, 8.524, 2.727]], "In": [[3.796, 1.988, 5.134], [1.919, 2.745, 8.175], [10.381, 7.571, 6.071], [6.285, 8.416, 5.577], [3.507, 8.216, 0.195], [7.032, 10.785, 8.137], [5.23, 3.188, 7.944], [6.936, 0.041, 3.157], [0.177, 8.542, 9.582], [9.261, 6.156, 0.549], [7.057, 2.13, 5.572], [5.719, 0.486, 0.023], [1.396, 10.26, 6.118], [0.424, 3.177, 0.691], [2.344, 0.242, 1.051], [10.348, 4.759, 8.323], [7.409, 6.466, 8.643], [9.419, 0.298, 0.764], [7.295, 8.61, 0.261], [10.296, 1.081, 8.765], [0.015, 5.582, 3.342], [7.551, 3.343, 9.894], [3.114, 4.879, 2.377], [8.236, 3.289, 2.597], [8.585, 8.132, 3.252], [0.448, 1.31, 3.569]], "O": [[3.463, 6.954, 6.784], [10.284, 7.46, 2.204], [7.655, 6.982, 1.764], [6.819, 1.743, 1.828], [2.436, 4.276, 6.843], [9.059, 0.009, 7.525], [6.718, 4.558, 8.34], [8.969, 1.885, 10.227], [5.125, 10.51, 9.062], [3.722, 3.13, 3.387], [5.547, 1.339, 4.117], [4.26, 1.13, 1.322], [8.326, 9.848, 1.896], [9.317, 6.359, 4.381], [3.713, 5.52, 4.344], [10.641, 0.091, 5.133], [1.321, 0.704, 7.885], [6.319, 4.584, 3.111], [4.285, 8.301, 4.543], [5.382, 9.294, 0.986], [10.822, 3.335, 6.922], [6.498, 8.922, 3.514], [2.82, 1.809, 9.946], [8.305, 0.939, 4.412], [6.161, 8.062, 7.696], [6.828, 10.366, 6.097], [3.03, 9.198, 2.127], [8.921, 5.085, 9.686], [8.81, 8.771, 5.252], [1.845, 6.599, 2.933], [6.938, 1.922, 7.616], [0.502, 10.381, 2.1], [6.564, 6.252, 5.423], [0.309, 3.082, 9.505], [1.234, 8.564, 4.647], [6.379, 6.777, 10.459], [7.51, 10.496, 10.259], [3.674, 4.279, 9.063], [2.179, 0.833, 4.808], [10.174, 4.649, 1.651], [9.002, 6.113, 7.073], [7.635, 4.368, 0.846], [10.703, 10.534, 10.213], [2.245, 4.286, 0.573], [0.719, 3.662, 3.995], [9.79, 1.938, 2.101], [0.835, 6.228, 8.744], [5.339, 3.497, 5.801], [3.685, 7.315, 9.285], [3.754, 1.758, 7.319], [2.707, 10.015, 10.266], [0.894, 6.059, 5.493], [8.28, 3.707, 4.784], [0.345, 8.8, 7.476], [1.529, 1.911, 1.847], [9.087, 7.791, 10.101], [5.562, 2.461, 10.008], [1.348, 7.89, 0.323], [3.275, 9.7, 7.217], [4.498, 6.817, 1.778], [4.792, 4.05, 1.128]], "Sn": [[2.7, 5.836, 8.268], [6.126, 5.639, 1.293], [1.096, 8.486, 2.299], [3.249, 0.198, 8.669], [2.67, 7.123, 4.899]]}}, "structure_relaxed_by_dft": {"cubic_cell_side_angstrom": 10.891, "positions_angstrom": {"Ga": [[5.106, 2.45, 2.411], [8.176, 5.379, 5.486], [3.73, 3.206, 10.7], [8.89, 10.591, 5.672], [1.006, 4.161, 5.665], [4.339, 8.308, 7.866], [5.388, 4.951, 4.675], [4.74, 8.531, 2.731]], "In": [[3.791, 1.964, 5.127], [1.919, 2.735, 8.14], [10.346, 7.554, 6.06], [6.259, 8.418, 5.573], [3.491, 8.174, 0.207], [7.008, 10.741, 8.126], [5.227, 3.188, 7.933], [6.916, 0.036, 3.131], [0.196, 8.514, 9.551], [9.259, 6.15, 0.549], [7.041, 2.09, 5.575], [5.702, 0.493, 0.031], [1.39, 10.228, 6.092], [0.389, 3.154, 0.686], [2.315, 0.244, 1.01], [10.329, 4.744, 8.287], [7.429, 6.474, 8.642], [9.405, 0.281, 0.771], [7.267, 8.591, 0.269], [10.264, 1.069, 8.731], [0.013, 5.578, 3.332], [7.548, 3.326, 9.866], [3.065, 4.852, 2.383], [8.225, 3.284, 2.596], [8.55, 8.106, 3.253], [0.439, 1.299, 3.553]], "O": [[3.482, 6.938, 6.768], [10.241, 7.442, 2.19], [7.632, 6.953, 1.763], [6.807, 1.725, 1.794], [2.48, 4.251, 6.793], [9.033, 10.865, 7.511], [6.689, 4.582, 8.342], [8.97, 1.874, 10.216], [5.099, 10.437, 9.04], [3.721, 3.143, 3.414], [5.526, 1.321, 4.086], [4.202, 1.24, 1.249], [8.305, 9.804, 1.892], [9.287, 6.344, 4.373], [3.709, 5.539, 4.323], [10.608, 0.083, 5.108], [1.31, 0.692, 7.84], [6.304, 4.536, 3.102], [4.252, 8.336, 4.549], [5.374, 9.334, 1.016], [10.815, 3.315, 6.883], [6.481, 8.89, 3.516], [2.772, 1.76, 9.912], [8.293, 0.945, 4.368], [6.19, 8.077, 7.689], [6.778, 10.396, 6.068], [3.004, 9.211, 2.114], [8.921, 5.066, 9.671], [8.749, 8.74, 5.261], [1.838, 6.596, 2.922], [6.959, 1.927, 7.636], [0.452, 10.355, 2.08], [6.536, 6.252, 5.404], [0.308, 3.074, 9.466], [1.201, 8.546, 4.617], [6.335, 6.776, 10.43], [7.497, 10.466, 10.231], [3.641, 4.231, 9.051], [2.176, 0.818, 4.783], [10.128, 4.631, 1.663], [8.99, 6.095, 7.064], [7.607, 4.351, 0.839], [10.696, 10.5, 10.183], [2.221, 4.245, 0.581], [0.744, 3.657, 3.95], [9.762, 1.935, 2.09], [0.853, 6.211, 8.702], [5.341, 3.468, 5.799], [3.69, 7.274, 9.272], [3.766, 1.733, 7.304], [2.684, 9.947, 10.216], [0.901, 6.049, 5.491], [8.264, 3.68, 4.79], [0.368, 8.766, 7.453], [1.52, 1.899, 1.843], [9.052, 7.775, 10.049], [5.543, 2.445, 9.979], [1.33, 7.842, 0.331], [3.262, 9.658, 7.181], [4.489, 6.828, 1.776], [4.766, 4.066, 1.13]], "Sn": [[2.719, 5.807, 8.238], [6.106, 5.626, 1.286], [1.077, 8.475, 2.298], [3.229, 0.18, 8.63], [2.663, 7.127, 4.896]]}}, "run_times": ["r²SCAN response to a field in our DFT code, 4 runs (97 to 100 atoms): 27 to 35 s each on one H100."]}